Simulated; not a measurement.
{"formula": "C17H14O4", "space_group": "P-1", "property": "refractive index and optical absorption", "method": {"name": "r²SCAN+rVV10 by independent particles, moved to HSE06's gap, without excitons, local fields, phonons or spin–orbit coupling", "program": "dft", "known_error": "In our tests on three crystals of molecules or rare-gas atoms the refractive index was 6 to 9% too high, partly because their relaxed cells are denser than the measured ones."}, "notes": ["Local fields, which are strong in a molecule or a molecular ion, would lower the index most along its bonds, and can halve the birefringence, though they hardly changed a carbonate's.", "The onsets rest on HSE06's gap, which is too narrow in such crystals, and leave out excitons, which lower a real edge and so take back much of that error, or reverse it. In our two tests, that gap lay 0.3 and 0.4 eV above the measured edge of absorption.", "Coordinates of k are in the reciprocal axes of the conventional cell."], "caution": "The crystal's structure or ground state is in some doubt; see the notes after the results.", "structure": {"cell": {"a": 6.07, "b": 7.194, "c": 14.255, "alpha": 87.57, "beta": 88.35, "gamma": 79.55}, "sites": [["C", "2i", 0.0114, 0.0861, 0.2267], ["C", "2i", 0.0377, 0.2697, 0.1808], ["C", "2i", 0.0705, 0.6237, 0.097], ["C", "2i", 0.1351, 0.4103, 0.8655], ["C", "2i", 0.1507, 0.5851, 0.8253], ["C", "2i", 0.2082, 0.7827, 0.2927], ["C", "2i", 0.2134, 0.9623, 0.262], ["C", "2i", 0.2426, 0.3069, 0.1445], ["C", "2i", 0.2374, 0.4229, 0.5984], ["C", "2i", 0.2402, 0.9138, 0.5426], ["C", "2i", 0.2599, 0.4811, 0.1022], ["C", "2i", 0.2762, 0.8418, 0.0223], ["C", "2i", 0.2707, 0.6061, 0.5824], ["C", "2i", 0.358, 0.4602, 0.354], ["C", "2i", 0.3892, 0.6486, 0.3344], ["C", "2i", 0.4093, 0.2972, 0.6419], ["C", "2i", 0.4687, 0.6627, 0.6054], ["H", "2i", 0.0508, 0.7332, 0.2853], ["H", "2i", 0.0859, 0.3787, 0.5769], ["H", "2i", 0.1468, 1.0169, 0.5901], ["H", "2i", 0.2033, 0.4154, 0.3371], ["H", "2i", 0.2367, 0.9872, 0.9953], ["H", "2i", 0.2772, 0.2949, 0.8665], ["H", "2i", 0.2538, 0.9713, 0.4712], ["H", "2i", 0.3086, 0.6117, 0.7951], ["H", "2i", 0.3407, 0.7493, 0.9653], ["H", "2i", 0.3668, 0.0192, 0.264], ["H", "2i", 0.3926, 0.1991, 0.1494], ["H", "2i", 0.3989, 0.8287, 0.078], ["H", "2i", 0.4204, 0.5067, 0.0751], ["H", "2i", 0.3859, 0.1539, 0.6585], ["O", "2i", 0.0698, 0.798, 0.0587], ["O", "2i", 0.1287, 0.7532, 0.542], ["O", "2i", 0.1772, 0.9556, 0.7628], ["O", "2i", 0.46, 0.8478, 0.5781]], "relaxed_in": "r²SCAN+rVV10", "starting_structure": "a measured one from the Crystallography Open Database"}, "values": {"refractive_index_at_long_wavelengths": 1.96, "electronic_permittivity": 3.83, "refractive_index_at_589_nm": 2.16, "refractive_index_at_589_nm_by_polarisation": {"at 23° from c": 1.6, "at 21° from a": 2.01, "at 40° from b": 2.72}, "birefringence_at_long_wavelengths": 0.752, "birefringence_at_589_nm": 1.122, "abbe_number": null, "onset_of_direct_absorption_at_1_per_μm_eV": 2.67, "onset_above_band_gap_eV": 0.06, "onset_of_direct_absorption_at_10_per_μm_eV": 2.78, "direct_absorption_at_589_nm_per_μm": 0, "efficiency_of_an_ideal_solar_cell_0.5_μm_thick_by_direct_absorption_percent": 9.1}, "ground_state": {"method": "r²SCAN+rVV10", "program": "dft", "energy_above_hull_meV_per_atom": 249, "magnetic_order": "none"}, "notes_on_the_results": {"notes": ["Every transition is moved up by 0.71 eV, which makes the least direct gap 2.65 eV, as in HSE06. The band gap in HSE06 is 2.61 eV, and without phonons nothing is absorbed between the two.", "The transition across r²SCAN+rVV10's least direct gap, at the zone-boundary point k = (0.5, 0, 0.5), is forbidden or nearly so: its Kane energy 2|p|²/m is under 0.01 eV. The first transition at that point whose mean Kane energy is 1 eV or more lies 0.18 eV higher.", "Some polarisation reaches 1 per μm at 2.65 eV, and at 3.30 eV all of them do, a spread of 0.65 eV. The first polarisation lies at 44° from b and the last at 12° from c, 89° apart.", "Up to 10 eV, the mean ε₂, smoothed by 0.1 eV, has 8 peaks, of which the lowest in energy and the most prominent are 6.1 at 3.0 eV, 1.7 at 4.5 eV, 3.0 at 5.2 eV and 3.0 at 5.9 eV.", "The mean index rises by 0.3417 from 656 to 486 nm, for an Abbe number of 3.4, which doesn't count, since the crystal absorbs at or near those wavelengths.", "Sunlight (AM1.5G) offers 4.9 mA/cm² above the band gap of 2.61 eV, of which a film 500 nm thick on a mirror, with no reflection at its front, absorbs 4.3. With only the radiative loss of a perfect absorber with that gap, a film's efficiency would be 9.1%.", "The remaining notes are on the crystal's structure and ground state.", "Its volume ends 8% smaller than in the measured structure from which it began. The calculation leaves out thermal and zero-point expansion.", "In our tests on crystals of molecules, so narrow a gap in r²SCAN+rVV10 was typically 25 to 40% narrower than HSE06's, which may itself be too narrow."]}, "run_times": {"this_property": ["HSE06 single point with band energies (70 atoms, 16 k-points, bands at 5 k-points): 71 s on 32 vCPUs (Intel Xeon).", "r²SCAN+rVV10 single point with independent-particle optics (70 atoms, 30 k-points, 263 bands, k·p interpolation between the k-points): 66 s on 16 vCPUs (Intel Xeon).", "r²SCAN+rVV10 single point with independent-particle optics (70 atoms, 30 k-points, 1 k-point for the optics, 88 empty bands): 20 s on 16 vCPUs (AMD EPYC).", "Together these used 61 vCPU-minutes."]}}